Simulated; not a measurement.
{"formula": "La6Pd5Ag", "space_group": "Immm", "property": "relaxed structure and formation energy", "method": {"name": "r²SCAN", "program": "dft", "known_error": "On alloys and other crystals with few anions or none in our tests, it missed measured formation enthalpies by 0.05 eV per atom and volumes by 1.5% on average. Its competing phases and elements may have used any of our builds. Put on one zero, their energies agreed within 0.13 meV per atom in nine of ten, but about one magnetic run in fifty ended in another state."}, "notes": ["A learned potential took the relaxation's first steps, and DFT finished it. No distortion of lower symmetry was looked for, except any that an order of spins or orbitals brings, so the crystal may be unstable against one.", "The hull is built from a list of measured and predicted phases of these elements, in the same method. Most of those were relaxed by a learned potential and then loosely by DFT, which in a few left the potential's cell as it was.", "In our tests the cohesive energies of 22 transition metals missed by 0.4 eV per atom on average, and a compound carries its elements' errors in proportion.", "The states at the Fermi level are averaged over about 0.1 eV.", "A label such as La1 counts that element's sites, in the structure's order.", "The formation energy is relative to double hcp La, fcc Pd (ferromagnetic in r²SCAN, unlike the real metal; the moments lower that metal by about 10 meV per Pd atom) and fcc Ag.", "Our list of phases has no other structure of this formula, so none was compared."], "structure": {"cell": {"a": 5.194, "b": 7.404, "c": 15.666}, "sites": [["La", "4g", 0, 0.2407, 0], ["La", "8l", 0, 0.2544, 0.3272], ["Pd", "2b", 0, 0.5, 0.5], ["Pd", "4i", 0, 0, 0.1654], ["Pd", "4j", 0.5, 0, 0.347], ["Ag", "2c", 0.5, 0.5, 0]], "relaxed_in": "r²SCAN", "before_relaxation": {"source": "a calculated one from the Alexandria database", "space_group": "Immm", "cell": {"a": 5.216, "b": 7.439, "c": 15.671}, "sites": [["La", "4g", 0, 0.24, 0], ["La", "8l", 0, 0.255, 0.3276], ["Pd", "2b", 0, 0.5, 0.5], ["Pd", "4i", 0, 0, 0.1657], ["Pd", "4j", 0.5, 0, 0.3446], ["Ag", "2c", 0.5, 0.5, 0]]}}, "values": {"formation_energy_eV_per_atom": -0.679, "energy_above_hull_meV_per_atom": 69, "cohesive_energy_eV_per_atom": 4.59, "band_gap_eV": 0.0, "states_at_fermi_level_per_eV_per_atom": 0.85, "unenhanced_sommerfeld_coefficient_mJ_per_K2_per_mol_of_atoms": 2.0, "density_g_per_cm3": 8.12, "volume_Å3_per_atom": 25.1, "magnetic_order": "none", "dimensions_of_bonding": 3, "is_polar": false, "nearest_neighbours_Å": {"La–Pd": 3.07, "La–Ag": 3.23}, "neighbours": {"La1": "6 Pd (2 at 3.07, 2 at 3.14 and 2 at 3.15 Å), 2 Ag at 3.23 Å and 6 La (1 at 3.56, 4 at 3.75 and 1 at 3.84 Å)", "La2": "7 Pd at 3.16 to 3.28 Å, 1 Ag at 3.30 Å and 6 La at 3.55 to 3.77 Å", "Pd1": "8 La (4 at 3.15 and 4 at 3.26 Å), 4 Pd at 3.67 Å and 2 Ag at 3.70 Å", "Pd2": "8 La (2 at 3.14, 2 at 3.16 and 4 at 3.17 Å) and 4 Pd (2 at 3.67 and 2 at 3.71 Å)", "Pd3": "8 La (2 at 3.07, 4 at 3.22 and 2 at 3.28 Å) and 2 Ag at 3.53 Å", "Ag": "8 La (4 at 3.23 and 4 at 3.30 Å) and 6 Pd (4 at 3.53 and 2 at 3.70 Å)"}, "lowest_mixture_of_other_formulas": [{"formula": "LaPd", "space_group": "Cmcm", "share_of_atoms": 0.833, "formation_energy_eV_per_atom": -0.844, "structure_is_from": "the Materials Project"}, {"formula": "LaAg", "space_group": "Pnma", "share_of_atoms": 0.167, "formation_energy_eV_per_atom": -0.268, "structure_is_by_analogy": true}], "energy_above_that_mixture_meV_per_atom": 69}, "notes_on_the_results": {"notes": ["No lower state came from starting with parallel or opposed spins."]}, "run_times": {"relaxation_and_ground_state": ["The learned potential PET-MAD, first guess at the structure, which DFT may not use (12 atoms): 12 s on 4 vCPUs (AMD EPYC).", "r²SCAN single point, 8 runs (12 atoms): from 18 s (120 k-points, light settings) to 69 s (120 k-points, spin-polarised, light settings) on 4 vCPUs (Intel Xeon), summing to 6.0 min.", "r²SCAN single point, 3 runs: from 14 s (12 atoms, 120 k-points, spin-polarised, light settings) to 30 s (24 atoms, 60 k-points, spin-polarised, light settings) on 16 vCPUs (Intel Xeon), summing to 72 s.", "r²SCAN relaxation (12 atoms, 135 k-points, 6 steps): 29 s on 16 vCPUs (Intel Xeon).", "r²SCAN single point with band energies (12 atoms, 144 k-points, bands at 136 k-points): 32 s on 16 vCPUs (Intel Xeon).", "Together these used 60 vCPU-minutes."]}}